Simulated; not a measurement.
{"formula": "Na2Li2PbO4", "space_group": "C2/m", "property": "electric field gradients and quadrupole couplings", "method": {"name": "r²SCAN", "program": "dft", "known_error": "In our tests on 74 crystals, 83 quadrupole couplings of various elements lay typically 10% from the measured ones, and within 25% four times in five, though small ones can be far off."}, "notes": ["The gradients are for atoms at rest. Vzz is the tensor's principal value of largest size. A coupling is the size of eQVzz/h, for the isotope's tabulated quadrupole moment Q (Stone, IAEA, INDC(NDS)-0833, 2021). A site's number counts its element's sites in the structure's order.", "Spin–orbit coupling is left out, which can move the gradients at and beside Pb. In our tests it moved some heavy elements' by next to nothing, and Bi's in Bi₂Se₃ by over half.", "We haven't compared a gradient at Pb with measurement, so the known error doesn't cover it.", "The remaining notes are on the crystal's structure and ground state.", "The gap in r²SCAN is typically 20 to 30% too narrow, by our tests."], "values": {"sites": {"Na": {"Vzz_1e21_V_per_m2": 1.69, "asymmetry": 0.02, "Vzz_axis": "at 87° to its shortest bond (to O)", "isotope": "23Na", "quadrupole_coupling_size_MHz": 4.24, "highest_NQR_line_MHz": 2.12}, "Li": {"Vzz_1e21_V_per_m2": 0.11, "asymmetry": 0.55, "isotope": "7Li", "quadrupole_coupling_size_MHz": 0.106, "highest_NQR_line_MHz": 0.056}, "Pb": {"Vzz_1e21_V_per_m2": -23.0, "asymmetry": 0.49}, "O1": {"Vzz_1e21_V_per_m2": 9.97, "asymmetry": 0.06, "isotope": "17O", "quadrupole_coupling_size_MHz": 6.17, "highest_NQR_line_MHz": 1.85}, "O2": {"Vzz_1e21_V_per_m2": -6.95, "asymmetry": 0.45, "isotope": "17O", "quadrupole_coupling_size_MHz": 4.3, "highest_NQR_line_MHz": 1.24}}}, "structure": {"cell": {"a": 11.058, "b": 3.29, "c": 7.89, "beta": 128.09}, "sites": [["Na", "4i", 0.1764, 0, 0.7848], ["Li", "4i", 0.3428, 0, 0.6179], ["Pb", "2a", 0, 0, 0], ["O", "4i", 0.2199, 0, 0.3109], ["O", "4i", 0.4348, 0, 0.1239]], "relaxed_in": "r²SCAN", "starting_structure": "a calculated one from the Alexandria database"}, "ground_state": {"method": "r²SCAN", "program": "dft", "energy_above_hull_meV_per_atom": 28, "magnetic_order": "none"}, "run_times": {"this_property": ["r²SCAN single point with electric field gradients (9 atoms, 375 k-points): 16 s on 4 vCPUs (Intel Xeon)."]}}